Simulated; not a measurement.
{"formula": "KGaSe2", "space_group": "C2/c", "property": "Bader charges", "method": {"name": "r²SCAN+rVV10, with Bader's analysis of the density", "program": "our DFT code", "known_error": "In our tests on over 100 crystals, our DFT code's and VASP's mean charges of an element differed by 0.01 e in the median, and by about 0.3 e at most, in perchlorates, where our DFT code's match a calculation with all the electrons."}, "notes": ["A Bader charge is not an oxidation state: in a salt it's usually smaller, and in an alloy it also counts how the atoms share the space.", "Our own script averages the atoms' charges, and gives any maximum of the density on a bond between two like atoms of a non-metal or metalloid to those atoms.", "The remaining notes are on the crystal's structure and ground state.", "The gap in r²SCAN+rVV10 is typically 20 to 30% too narrow, by our tests."], "structure": {"cell": {"a": 10.878, "b": 10.877, "c": 15.364, "beta": 100.21}, "sites": [["K", "8f", 0.0357, 0.1872, 0.3912], ["K", "8f", 0.216, 0.438, 0.1137], ["Ga", "8f", 0.1018, 0.1889, 0.6624], ["Ga", "8f", 0.1456, 0.4363, 0.8375], ["Se", "4e", 0, 0.4279, 0.25], ["Se", "4e", 0, 0.9468, 0.25], ["Se", "8f", 0.0464, 0.3129, 0.9354], ["Se", "8f", 0.2042, 0.0624, 0.5669], ["Se", "8f", 0.2405, 0.1876, 0.2499]], "relaxed_in": "r²SCAN+rVV10", "starting_structure": "a calculated one from the Materials Cloud three-dimensional crystals database, as copied in the data set Massive Atomic Diversity"}, "values": {"mean_charges_e": {"K": 0.83, "Ga": 1.09, "Se": -0.96}, "mean_basin_volumes_Å3": {"K": 22.0, "Ga": 14.2, "Se": 37.8}}, "ground_state": {"method": "r²SCAN+rVV10", "program": "our DFT code", "energy_above_hull_meV_per_atom": 0, "magnetic_order": "none"}, "run_times": {"this_property": ["Our DFT code, r²SCAN+rVV10 single point with Bader charges (32 atoms, 48 k-points): 45 s on 16 vCPUs (AMD EPYC)."]}}